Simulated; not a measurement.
{"formula": "Fe2WO6", "space_group": "Pbcn", "property": "band gap and magnetic moments under pressure", "method": {"name": "r²SCAN+U (U = 2.5 eV on Fe and 3 eV on W), from cells of slightly less and more volume with the shape and atoms relaxed, at 0 K", "program": "dft", "known_error": "In our tests of r²SCAN on nine mostly stiff crystals without moments, the gap's dE/d ln V was on average 1.0 eV from the measured one and its dE/dP 7 meV per GPa, though a soft crystal's error per GPa can be many times that, and those tests say nothing of a magnet's slopes."}, "notes": ["The slopes leave out spin–orbit coupling, which can change them.", "The remaining notes are on the crystal's structure and ground state.", "In our tests on oxides, the gap in r²SCAN with a U missed measured ones by 0.5 eV on average, and was about as often too wide as too narrow.", "r²SCAN+U can choose the wrong magnetic order, or give one to a crystal that really has none."], "caution": "Some of these results are doubtful; see the notes after them.", "values": {"gap_slope_with_pressure_meV_per_GPa": null, "gap_slope_with_log_volume_eV": null, "least_direct_gap_slope_with_log_volume_eV": null, "log_moment_slope_with_log_volume": 0.08, "hydrostatic_bulk_modulus_GPa": 206}, "structure": {"cell": {"a": 4.576, "b": 16.739, "c": 4.977}, "sites": [["Fe", "4c", 0, 0.0554, 0.25], ["Fe", "4c", 0, 0.7247, 0.25], ["W", "4c", 0, 0.3858, 0.25], ["O", "8d", 0.2237, 0.2975, 0.0829], ["O", "8d", 0.2269, 0.3739, 0.5689], ["O", "8d", 0.2379, 0.0412, 0.5952]], "relaxed_in": "r²SCAN+U (U = 2.5 eV on Fe and 3 eV on W)", "starting_structure": "a measured one from the Crystallography Open Database"}, "ground_state": {"method": "r²SCAN+U", "program": "dft", "energy_above_hull_meV_per_atom": 10, "band_gap_eV": 2.04, "band_gap_with_spin_orbit_eV": 2.03, "magnetic_order": "antiferromagnetic"}, "notes_on_the_results": {"notes": ["With 2% less and more volume (steps of 0.02 in ln V), and the shape and atoms relaxed, in the same magnetic order, the pressure changes by +4.31 and −3.95 GPa, which is a bulk modulus of 206 GPa. Each 1% of volume changes a by 0.37%, b by 0.35% and c by 0.28%.", "The r²SCAN+U gap changes by +1 meV when squeezed and by −13 meV when stretched. Those make no single slope. The squeezed side alone gives a dE/d ln V of −0.06 eV and the stretched side −0.66, and neither counts as a result.", "The least direct gap changes by +1 meV when squeezed and by −13 meV when stretched. Those make no single slope. The squeezed side alone gives a dE/d ln V of −0.06 eV and the stretched side −0.66, and neither counts as a result.", "The integral of the spin density's size, which is 1.03 μB per atom, changes by −0.17% when squeezed and by +0.16% when stretched, so d ln m/d ln V is 0.08."]}, "run_times": {"this_property": ["r²SCAN+U relaxation in a fixed cell, 6 runs (36 atoms, 112 k-points, spin-polarised): from 49 s (1 step) to 2.4 min (5 steps) on 16 vCPUs (AMD EPYC), summing to 11 min.", "r²SCAN+U single point with band energies, 3 runs (36 atoms, 112 k-points, bands at 68 k-points, spin-polarised): 66 to 76 s each on 16 vCPUs (AMD EPYC), summing to 3.6 min.", "Together these used 4.0 vCPU-hours."]}}